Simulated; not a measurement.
{"formula": "BaSnSiS4", "space_group": "P2_1/m", "property": "refractive index and optical absorption", "method": {"name": "r²SCAN+rVV10 by independent particles, moved to HSE06's gap, without excitons, local fields, phonons or spin–orbit coupling", "program": "dft", "known_error": "In our tests on 54 crystals with direct gaps over 1.2 eV, it missed the refractive index measured below the gap by 3% on average, while Abbe numbers were about a quarter too high, and absorption near the edge was often only half the measured."}, "notes": ["The onsets share the error of HSE06's gap. In our tests on 150 semiconductors to which it gave 1 to 4 eV, HSE06 missed the measured gap by 0.3 eV on average, and was up to about 1 eV too narrow in ionic ones.", "Coordinates of k are in the reciprocal axes of the conventional cell.", "The remaining notes are on the crystal's structure and ground state.", "The gap in r²SCAN+rVV10 is typically 20 to 30% too narrow, by our tests."], "values": {"refractive_index_at_long_wavelengths": 2.5, "electronic_permittivity": 6.26, "refractive_index_at_589_nm": 2.68, "refractive_index_at_589_nm_by_polarisation": {"along b": 2.65, "at 15° from c": 2.67, "at 37° from a": 2.74}, "birefringence_at_long_wavelengths": 0.075, "birefringence_at_589_nm": 0.094, "abbe_number": null, "onset_of_direct_absorption_at_1_per_μm_eV": 2.64, "onset_above_band_gap_eV": 0.18, "onset_of_direct_absorption_at_10_per_μm_eV": 3.49, "direct_absorption_at_589_nm_per_μm": 0, "efficiency_of_an_ideal_solar_cell_0.5_μm_thick_by_direct_absorption_percent": 9.0}, "structure": {"cell": {"a": 6.291, "b": 6.634, "c": 9.07, "beta": 112.49}, "sites": [["Ba", "2e", 0.1706, 0.25, 0.4129], ["Sn", "2e", 0.3008, 0.25, 1.0103], ["Si", "2e", 0.7104, 0.25, 0.7886], ["S", "2e", 0.9416, 0.25, 0.6711], ["S", "2e", 0.8967, 0.25, 0.0423], ["S", "4f", 0.5007, 0.0086, 0.2766]], "relaxed_in": "r²SCAN+rVV10", "starting_structure": "a calculated one from the Alexandria database"}, "ground_state": {"method": "r²SCAN+rVV10", "program": "dft", "energy_above_hull_meV_per_atom": 21, "magnetic_order": "none"}, "notes_on_the_results": {"notes": ["Every transition is moved up by 0.40 eV, which makes the least direct gap 2.56 eV, as in HSE06. The band gap in HSE06 is 2.46 eV, and without phonons nothing is absorbed between the two.", "The transition across r²SCAN+rVV10's least direct gap, at a point near k = (0.5, 0.31, 0), is weak: its Kane energy 2|p|²/m is 0.54 eV, as a mean over polarisations. The first transition at that point whose mean Kane energy is 1 eV or more lies 0.91 eV higher.", "Some polarisation reaches 1 per μm at 2.57 eV, and at 3.03 eV all of them do, a spread of 0.47 eV. The first polarisation lies nearly perpendicular to the bc plane and the last nearly perpendicular to the ab plane, 76° apart.", "Up to 10 eV, the mean ε₂, smoothed, has a peak of 9.2 at 5.1 eV.", "The mean index rises by 0.1990 from 656 to 486 nm, for an Abbe number of 8.5, which doesn't count, since the crystal absorbs at or near those wavelengths.", "Sunlight (AM1.5G) offers 6.7 mA/cm² above the band gap of 2.46 eV, of which a film 500 nm thick on a mirror, with no reflection at its front, absorbs 4.6 by direct transitions. With only the radiative loss of a perfect absorber with that gap, a film's efficiency would be 9.0%."]}, "run_times": {"this_property": ["HSE06 single point with band energies (14 atoms, 24 k-points, bands at 4 k-points): 23 s on 16 vCPUs (AMD EPYC).", "r²SCAN+rVV10 single point with independent-particle optics, 2 runs (14 atoms, 54 k-points): 31 s (1 k-point for the optics, 35 empty bands) and 10 min (74 empty bands) on 4 vCPUs (AMD EPYC).", "Together these used 50 vCPU-minutes."]}}